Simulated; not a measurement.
{"formula": "Na2In2SiS6", "space_group": "Cc", "property": "band gap under pressure", "method": {"name": "r²SCAN, from cells of slightly less and more volume with the shape and atoms relaxed, at 0 K", "program": "dft", "known_error": "In our tests of r²SCAN on nine mostly stiff crystals without moments, the gap's dE/d ln V was on average 1.0 eV from the measured one and its dE/dP 7 meV per GPa, though a soft crystal's error per GPa can be many times that."}, "notes": ["The remaining notes are on the crystal's structure and ground state.", "The gap in r²SCAN is typically 20 to 30% too narrow, by our tests."], "caution": "Some of these results are doubtful; see the notes after them.", "values": {"gap_slope_with_pressure_meV_per_GPa": 12.3, "gap_slope_with_log_volume_eV": -0.29, "least_direct_gap_slope_with_log_volume_eV": -0.29, "hydrostatic_bulk_modulus_GPa": 23.8}, "structure": {"cell": {"a": 12.023, "b": 7.901, "c": 12.318, "beta": 108.26}, "sites": [["Na", "4a", 0, 0.0718, 0], ["Na", "4a", 0.2199, 0.2915, 0.6811], ["In", "4a", 0.0433, 0.4116, 0.3175], ["In", "4a", 0.3606, 0.0524, 0.0157], ["Si", "4a", 0.2978, 0.2176, 0.2592], ["S", "4a", 0.0235, 0.279, 0.4901], ["S", "4a", 0.2235, 0.0071, 0.3188], ["S", "4a", 0.2243, 0.2354, 0.079], ["S", "4a", 0.256, 0.4432, 0.3359], ["S", "4a", 0.421, 0.2045, 0.6333], ["S", "4a", 0.4841, 0.2181, 0.3083]], "relaxed_in": "r²SCAN", "starting_structure": "a measured one from the Crystallography Open Database"}, "ground_state": {"method": "r²SCAN", "program": "dft", "energy_above_hull_meV_per_atom": 0, "band_gap_eV": 2.85, "magnetic_order": "none"}, "notes_on_the_results": {"notes": ["With 2% less and more volume (steps of 0.02 in ln V), and the shape and atoms relaxed, the pressure changes by +0.49 and −0.46 GPa, which is a bulk modulus of 23.8 GPa. Each 1% of volume changes a by 0.09%, b by 0.57% and c by 0.28%, and the angles too.", "The r²SCAN gap changes by +4 meV when squeezed and by −8 meV when stretched, so dE/d ln V is −0.29 eV and dE/dP is 12.3 meV per GPa. The two sides differ, so that slope is rough.", "The gap stays direct, so the least direct gap has nearly the same slope.", "A slope of under 1 eV in the volume is within the method's error, so even its sign is unsure."]}, "run_times": {"this_property": ["r²SCAN relaxation in a fixed cell, 9 runs (22 atoms, 72 k-points): from 29 s (3 steps) to 90 s (6 steps) on 16 vCPUs (AMD EPYC), summing to 6.4 min.", "r²SCAN single point with band energies, 3 runs (22 atoms, bands at 14 k-points): from 10 s (24 k-points) to 11 s (18 k-points) on 16 vCPUs (AMD EPYC), summing to 31 s.", "Together these used 1.8 vCPU-hours."]}}